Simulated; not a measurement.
{"formula": "Pd4Ge3Si", "space_group": "Pm", "property": "optical response and colour of a metal", "method": {"name": "r²SCAN", "program": "dft", "known_error": "In our tests on 21 metals, its reflectance near 633 nm missed the measured one by 4 percentage points in the median, but by 19 to 28 in copper, TiN and AuAl₂, and in an earlier test by 38 in VN."}, "notes": ["The spectrum is that of independent particles, without local fields or spin–orbit coupling. The free electrons' damping isn't calculated, but taken as 0.1 eV. The transitions between bands are smeared by 0.1 eV, and their lifetimes, which would smooth peaks and dips, are left out.", "A reflectance is a flat surface's at normal incidence, and the colour is that of its mirror reflection in daylight. They and ε are means over polarisations. The film is free-standing and has that mean ε, and the sunlight is AM1.5G. The sphere is far smaller than the wavelength, and a value for a range is a mean over photon energy.", "The lowest plasmon is taken as the first energy at which ε₁ rises through zero with an ε₂ under 2, or under 5 if that zero is sharp. The strongest peak of energy loss can lie far higher. Over 8 eV ε₁ often grazes zero, so the plasmon can be many eV wide, and another zero could have counted. Its energy hasn't been tested against measurement."], "values": {"unscreened_plasma_energy_of_free_electrons_eV": 5.11, "least_unscreened_plasma_energy_over_polarisations_eV": 4.64, "polarisation_of_plasmon_and_onset": "in the direction in which the crystal conducts best", "lowest_plasmon_eV": 17.92, "interband_onset_eV": null, "reflectance_percent": {"450 nm": 54, "550 nm": 54, "633 nm": 53, "650 nm": 53}, "permittivity_at_633_nm": {"ε1": 2.8, "ε2": 21}, "interband_ε2": {"0.5 eV": 51, "0.75 eV": 30, "1 eV": 26, "1.25 eV": 21, "1.5 eV": 20, "2 eV": 21, "3 eV": 15, "5 eV": 9.2}, "colour_CIELAB": {"L*": 78, "a*": -1, "b*": 0, "C*": 1}, "sunlight_absorbed_by_an_opaque_piece_percent": 42, "daylight_through_a_10_nm_film_percent": 21, "width_of_hyperbolic_range_eV": 0.0, "absorption_of_a_small_sphere_in_water_um2_per_um3": {"400 to 700 nm": 14, "700 to 1350 nm": 6.2}, "mean_interband_ε2_from_800_to_2500_nm": 28}, "structure": {"cell": {"a": 5.725, "b": 3.536, "c": 6.244, "beta": 90.06}, "sites": [["Pd", "1a", 0, 0, 0], ["Pd", "1a", 0.4842, 0, 0.1139], ["Pd", "1b", 0.0018, 0.5, 0.6057], ["Pd", "1b", 0.4942, 0.5, 0.4849], ["Ge", "1a", 0.3143, 0, 0.7228], ["Ge", "1a", 0.8132, 0, 0.3759], ["Ge", "1b", 0.6813, 0.5, 0.8787], ["Si", "1b", 0.1816, 0.5, 0.2245]], "relaxed_in": "r²SCAN", "starting_structure": "a calculated one from the Open Quantum Materials Database"}, "ground_state": {"method": "r²SCAN", "program": "dft", "energy_above_hull_meV_per_atom": 30, "magnetic_order": "none"}, "notes_on_the_results": {"notes": ["The free electrons' plasma energy is 5.11 eV (5.5 along a, 5.2 along b and 4.6 along c). The plasmon is given for light polarised in the direction in which the crystal conducts best. That polarisation's ε₁ first rises through zero at 1.44 eV, but with an ε₂ of 19 that is too damped to count as a plasmon. The lowest zero that is sharp, or has little loss, is the plasmon at 17.92 eV.", "For light polarised in the direction in which the crystal conducts best, the ε₂ of the transitions between bands is already over 1 at 0.3 eV, the lowest energy that is looked at, so no onset is given. A clear window, in which it stays under 1 just above the plasmon, is looked for only where the plasmon lies under 5 eV.", "At 633 nm, by axis, ε is −1.2 + 24i along b, 4.3 + 19i at 18° from a and 5.3 + 21i at 18° from c. Depending on the polarisation, the reflectance runs from 49 to 57%, a contrast of 8 points.", "The absorption of a small sphere of it in water has no strong, clear peak between 0.5 and 5 eV, but rises to 56 μm² per μm³ by 5 eV. The sphere's plasmon needs ε₁ near −3.5 and a small ε₂.", "From 1.28 eV to 2.59 eV, ε₁ is negative for one polarisation and positive for another, and that is the widest of several such stretches. But to count as hyperbolic it has to be larger in size than ε₂ in both, and no such range is 0.05 eV wide. Within that stretch it comes nearest at 2.32 eV, where ε is −4.3 + 22i along b and 3.9 + 20i nearly perpendicular to the bc plane."]}, "run_times": {"this_property": ["r²SCAN single point with independent-particle optics (8 atoms, 450 k-points, 225-point k-mesh for the optics, 120 bands, k·p interpolation between the k-points): 1.7 min on 4 vCPUs (AMD EPYC)."]}}